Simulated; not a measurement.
{"formula": "Sc2Te3", "space_group": "Fddd", "property": "point defect", "of": {"defect": "F on Te's site", "site": ["Te", "16e", 0.378, 0.125, 0.125]}, "method": {"name": "r²SCAN+rVV10 supercell at one k-point, searched from several starting structures in PBEsol, corrected for its size, and set against HSE06's band edges, with the energies of the states that are stable or nearly so from a larger supercell of 120 atoms", "program": "VASP 6.6.1, with our DFT code for the band edges and the permittivity, and pydefect 0.10.1 for the correction", "known_error": "Twenty donors' levels were 0.15 eV from measured ones on average, but the seven deeper than 0.1 eV were 0.4 off and the worst 1.4; formation energies were 0.5 eV off for Schottky and Frenkel pairs, nearly all in halides, and a like calculation of neutral oxygen vacancies was 0.8 eV off; those tests had no larger supercell."}, "notes": ["F₂ is taken as no richer than at 1000 K and 1 bar, and all else is at 0 K.", "Only the nearest neighbours are listed, so longer bonds may be left out. An element's sites are numbered in the order in which the structure lists them.", "The remaining notes are on the crystal's structure and ground state.", "With spin–orbit coupling a gap in r²SCAN+rVV10 is usually too narrow, so it needn't be nearer the real one than the gap without."], "caution": "Some of these results are doubtful; see the notes after them.", "structure": {"origin_choice": 2, "cell": {"a": 8.255, "b": 11.661, "c": 24.681}, "sites": [["Sc", "16g", 0.125, 0.125, 0.0428], ["Sc", "16g", 0.125, 0.125, 0.3746], ["Te", "16e", 0.378, 0.125, 0.125], ["Te", "32h", 0.1247, 0.3749, 0.5419]], "relaxed_in": "r²SCAN+rVV10", "starting_structure": "a measured one from the Crystallography Open Database"}, "values": {"host_band_gap_eV": 0.6, "stable_charges": [1, 0], "transition_levels": [{"charges": "+1/0", "above_valence_band_eV": 0.59, "below_conduction_band_eV": 0.01, "kind": "shallow donor"}], "formation_energy_with_fermi_level_at_valence_band_top_eV": {"+1": 0.91, "0": 1.5}, "formation_energy_with_fermi_level_in_mid_gap_eV": 1.21, "growth_for_these_energies": {"favours_the_defect": "most", "chemical_potentials_from_elements_at_0_K_eV": {"F": -5.13, "Te": -1.26}, "in_equilibrium_with": ["solid Sc₃Te₄ (structure by analogy)", "solid ScF₃ from the Materials Project"]}}, "ground_state": {"method": "r²SCAN+rVV10", "program": "our DFT code", "energy_above_hull_meV_per_atom": 0, "magnetic_order": "none"}, "notes_on_the_results": {"notes": ["Charges from +1 to −1 were calculated, in a supercell of 60 atoms whose images lie 11.7 Å apart. There, at one mean-value k-point, away from Γ, VASP relaxed 26 defect structures with PBEsol, and then, with r²SCAN+rVV10, the best at each charge that the defect held. A relaxation stops, often at its first step in the second functional, once it is predicted to gain under 4 meV more in the first or 8 meV in the second, and that gain is counted. One that runs out of steps may have up to 50 meV left. The size correction (after Kumagai and Oba) uses a static permittivity of 22 to 23 by axis, from our DFT code's perturbation theory with r²SCAN. That functional gives this crystal a direct gap of only 0.26 eV, so the permittivity is a rough one, from a coarse k-mesh that avoids the points of high symmetry. Each of two sites of Te had its own search through the charges. The numbers here are for the site Te1, on which the defect costs least in r²SCAN+rVV10, to within 0.05 eV, at a charge of +1.", "Aligned by the mean electrostatic potential, HSE06's valence-band top lies 0.14 eV below r²SCAN+rVV10's, and its conduction-band bottom 0.22 eV above r²SCAN+rVV10's, whose gap is 0.24 eV with the supercell's settings. Spin–orbit coupling is left out, and may narrow that gap by up to a few tenths of an eV. Unless it is said below, a deep level stays put while those edges move, so its depth changes by that edge's shift.", "With r²SCAN+rVV10, VASP also relaxed the states that are stable or nearly so in a larger supercell, of 120 atoms whose images lie 16.0 Å apart, and corrected them likewise. That changed their energies by +0.05 eV at +1. The results include those changes, while the structures and any other state's energy are the first cell's. Counting from the valence-band top, the first cell alone gave (+1/0) shallow, under 0.01 eV from the conduction-band bottom by a hydrogen-like model.", "The level (+1/0) is shallow: no deeper state of its electron was found by a search that began in PBEsol, and a hydrogen-like model with a calculated band mass of 0.36 free-electron masses binds it by under 0.01 eV.", "At a charge of +1, it has 3 Sc at 2.16 to 2.33 Å, where Te had 4 Sc at 2.91 Å (of which 1 Sc is now 4.00 Å away), and lies 1.0 Å off the site.", "At a charge of −1 the extra electrons spread widely from each of the search's usual starting structures that settled in PBEsol, whose conduction band lies too low. So four distorted starting structures were relaxed again at a k-point where that band lies 0.18 eV higher. None gave a settled structure with those electrons localised in the gap. A DX centre isn't ruled out.", "The levels on the other site are only for information, and are from r²SCAN+rVV10's energies in the first supercell, counted from HSE06's valence-band top. On Te2 it costs 0.05 eV more in mid-gap, and has (+1/0) shallow, under 0.01 eV from the conduction-band bottom by a hydrogen-like model.", "Another form of this crystal is 1 meV per atom lower, so this one may be unstable to a distortion that this supercell can't hold.", "The remaining notes are on the crystal's structure and ground state.", "In r²SCAN+rVV10, a gap as narrow as this crystal's is often half the real one, or less."]}, "run_times": {"this_property": ["Our DFT code, r²SCAN single point (20 atoms, 25 k-points): 12 s on 4 vCPUs (AMD EPYC).", "Our DFT code, r²SCAN single point (20 atoms, 96 k-points): 12 s on 16 vCPUs (AMD EPYC).", "Our DFT code, r²SCAN single point with band energies, 2 runs (20 atoms, 48 k-points): 14 s (bands at 18 k-points) and 26 s (bands at 63 k-points) on 16 vCPUs (AMD EPYC).", "Our DFT code, HSE06 single point with band energies, 2 runs (20 atoms, 32 k-points): 2.6 min (bands at 4 k-points) and 3.7 min (bands at 1 k-point) on 32 vCPUs (AMD EPYC).", "Our DFT code, r²SCAN single point with band energies (20 atoms, 32 k-points, bands at 4 k-points): 3 s on one H100 GPU.", "Our DFT code, r²SCAN DFPT permittivity and Born charges with their ground state (20 atoms, 15 k-points): 76 s on one H100 GPU.", "Our DFT code, r²SCAN DFPT Γ-point phonons with their ground state (20 atoms, 15 k-points): 39 min on 16 vCPUs (AMD EPYC).", "pydefect, finite-size charge corrections, 24 runs: 2 to 3 s each on 4 vCPUs, summing to 56 s.", "Its runs, timed or not, include those on the perfect crystal, and any on an element, but not those behind its hull of competing phases."]}}